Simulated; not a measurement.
{"step": "Si–Si + NH₃ → Si–NH₂ + H–Si", "site": "a vacancy of O", "place": "3.5 Å into the amorphous SiO₂ from interface 1, the Si face, (0001), of 4H-SiC under SiO₂", "stack": "SiO₂ on the polar faces of 4H-SiC", "series": ["the reactions of one O vacancy (at O232, a vacancy of O) in a stack of SiO₂ on the polar faces of 4H-SiC, by the reagent", "the step Si–Si + NH₃ → Si–NH₂ + H–Si, at the O vacancy of amorphous SiO₂ in a stack of SiO₂ on the polar faces of 4H-SiC, by its depth at interface 1, the Si face, (0001), of 4H-SiC under SiO₂"], "model": "The clean cell has 282 atoms and is 11.1 × 11.1 Å in the plane. It repeats 15 Å of 4H-SiC and 11 Å of amorphous SiO₂, with no vacuum. In the plane the 4H-SiC has r²SCAN's lattice constant (a = 3.078 Å). The film is one small, fully bonded network of about 2.2 g/cm³, which stands in for the glass. Interface 1 has 11 Si–O bonds to the film, with one C adatom on three Si. Interface 2 has eight C–Si and three C–O bonds to the film. The cell is one of 48 networks that were annealed by switching bonds under a model of springs, with eight H atoms on chosen sorts of site. The learned potential PET-MAD relaxed the lowest, and r²SCAN chose among eight for a low energy, a clean gap, a small field in the channel and a usual density. The cell was aged until 47 anneals and pushes with PET-MAD proposed nothing that r²SCAN put 0.01 eV lower. r²SCAN then relaxed its atoms and its period. A real interface has many local structures, and this is only one.", "method": "Plane-wave PAW DFT in our DFT code, with waves that fade out about a cutoff of 510 eV and end at 561, the one k-point (¼, ¼, ¼) and 0.01 eV of Gaussian smearing. A model of springs sketched routes for this step, with its possible partners and the sides from which they meet. PET-MAD and another learned potential followed those, and proposed 3 routes. The meta-GGA r²SCAN took a single point at each one's top, and relaxed the ends of each, with all atoms free in a fixed lattice. It ran a climbing-image nudged elastic band of five inner images on 1 of them. The screened hybrid HSE06 then relaxed that route's ends and band again. The values in the double range-separated hybrid HISS are single points on HSE06's structures. The values in r²SCAN+rVV10 and the GGA RPBE are single points on r²SCAN's structures. The periodic images of each stage's fitted dipole are removed by this study's own model of layered dielectrics. Every functional's start, top and end were solved with a search for lower electronic states. This is one step at one site of one model, and another mechanism can be lower. The energies have no vibrations, tunnelling or temperature.", "known_errors": "Against 10 measured activation energies of H₂'s reaction with dangling bonds and of the H's loss, with zero-point terms, HSE06 was 0.35 eV off on average (16% of their size). That missed our marks, but beat predicting no change between like cases. The others' mean misses were: HISS 0.36 eV (17%), r²SCAN 0.39 eV (18%). At the Si and Ge of a channel, its barriers counted from H₂ in the gas were on average 0.33 eV too low (21%), and its energies to free an H atom 0.48 eV too high (18%). Some of the measured barriers count from H₂ dissolved in the oxide, which could move that first error by 0.1 eV (6%) either way. Those are all in Si, SiGe, SiC or SiO₂, and no other material's, passivant's or step's energy was checked. In 162 cases drawn at random, a wider search from another seed found a top over 0.1 eV lower in r²SCAN for 11, by up to 1.05 eV (65% of its barrier). In 124 cases, VASP's r²SCAN barrier on the same structures differed by 0.01 eV on average (0.9%). A site alone was relaxed once from the clean stack's structure, with no search for lower forms. ", "notes": ["In HSE06 and r²SCAN the step between the relaxed ends differs from its name, as Si201–N283 also breaks and Si215–N283 also forms.", "In HSE06 the path passes a well of at least 0.60 eV, so it is more than one step, and only one of its tops was climbed.", "In r²SCAN the path passes a well of at least 0.22 eV, so it is more than one step, and only one of its tops was climbed."], "conventions": "The reaction energy is the end's less the start's. Each is this route's own local minimum, with the reactants or the products side by side, and their lowest form can lie well under it. Atoms keep their numbers in the clean stack, but for added ones and the site's own H, which follow those, and z runs across the layers. Each near atom is given in one periodic image, so a bond may cross the cell's edge. An IAO charge is an atom's charge in our DFT code's intrinsic atomic orbitals.", "bonds_in_HSE06": {"broken": ["Si199–Si215", "Si201–N283", "N283–H286"], "formed": ["Si199–N283", "Si215–N283", "Si215–H286"]}, "barrier_eV": {"HSE06": 3.77, "HISS": 3.86, "r²SCAN": 3.76, "r²SCAN+rVV10": 3.75, "RPBE": 3.81}, "reverse_barrier_eV": {"HSE06": 4.14, "HISS": 4.45, "r²SCAN": 4.18, "r²SCAN+rVV10": 4.16, "RPBE": 3.72}, "reaction_energy_eV": {"HSE06": -0.37, "HISS": -0.59, "r²SCAN": -0.42, "r²SCAN+rVV10": -0.4, "RPBE": 0.09}, "eV over the neutral site alone and NH₃ in the gas": {"start": {"HSE06": -0.41, "HISS": -0.49, "r²SCAN": -0.62, "r²SCAN+rVV10": -0.9, "RPBE": 0.18}, "top": {"HSE06": 3.36, "HISS": 3.37, "r²SCAN": 3.14, "r²SCAN+rVV10": 2.86, "RPBE": 4.0}, "end": {"HSE06": -0.78, "HISS": -1.08, "r²SCAN": -1.04, "r²SCAN+rVV10": -1.3, "RPBE": 0.28}}, "agreement_of_the_functionals": {"spread_of_the_barrier": "0.11 eV, or 3% of HSE06's barrier", "all_give_the_reaction_energy_one_sign": false}, "paths": {"HSE06": {"distance_along_it_angstrom": [0.0, 3.68, 8.38, 12.89, 17.42, 20.32, 25.12], "uncorrected_energy_eV": [0.0, 0.58, 2.69, 3.77, 0.61, 1.21, -0.38], "lengths_angstrom": {"Si199–Si215": [2.48, 2.48, 2.57, 3.6, 4.09, 4.15, 3.09], "Si199–N283": [5.55, 4.3, 1.99, 1.82, 1.69, 1.66, 1.75], "Si201–N283": [1.95, 3.57, 5.31, 6.21, 7.83, 7.34, 8.71], "Si215–N283": [7.01, 5.99, 3.82, 2.88, 2.94, 2.77, 1.93], "Si215–H286": [7.49, 4.99, 4.15, 2.58, 2.59, 1.44, 1.53], "N283–H286": [1.02, 1.01, 1.02, 1.02, 1.0, 2.08, 2.24]}}, "r²SCAN": {"distance_along_it_angstrom": [0.0, 3.13, 7.29, 12.14, 16.23, 19.38, 24.29], "uncorrected_energy_eV": [0.0, 0.78, 2.57, 3.76, 0.81, 1.03, -0.42], "lengths_angstrom": {"Si199–Si215": [2.48, 2.48, 2.56, 3.68, 4.16, 4.09, 3.08], "Si199–N283": [5.5, 4.15, 2.01, 1.83, 1.68, 1.67, 1.75], "Si201–N283": [1.96, 3.83, 5.28, 6.21, 7.54, 7.25, 8.66], "Si215–N283": [6.97, 5.91, 3.88, 2.88, 2.92, 2.71, 1.93], "Si215–H286": [7.46, 6.44, 4.25, 2.59, 2.54, 1.45, 1.53], "N283–H286": [1.02, 1.0, 1.02, 1.02, 1.0, 2.27, 2.24]}}}, "hydrogen's_vibrations_in_r²SCAN": {"moving_atoms_with_all_others_held": ["H286"], "harmonic_modes_per_cm": {"start": [1081, 1201, 3356], "top": [1149, 1219, 3311], "end": [833, 1305, 1914]}, "note": "The top's unstable mode needs atoms that are held here, so it isn't among these, and the top's zero-point term keeps a mode too many.", "zero_point_energy_to_add_eV": {"barrier": {"H": 0.003, "D": 0.002}, "reverse_barrier": {"H": 0.101, "D": 0.071}, "reaction_energy": {"H": -0.098, "D": -0.07}}}, "rates": {"about": "Estimates as (kT/h) exp(−barrier/kT), with any zero-point term above, and with no entropy or tunnelling. They are for atoms that already lie as at that end, so the supply of a reactant isn't in them. A barrier under 0.15 eV has none, nor has a path with no top between its ends, or an end that is held or that lies over a dip. The isotope ratio is from the harmonic partition functions of the modes above. An error of 0.1 eV is a factor of 18 at 125 °C, and of 6 at 400 °C.", "forward at 125 °C": {"log10_per_second": {"HSE06": -34.8, "HISS": -36.0, "r²SCAN": -34.7, "r²SCAN+rVV10": -34.6, "RPBE": -35.3}, "spread_in_decades": 1.4, "rate_over_that_with_D_for_every_moving_H": 1.0}, "forward at 400 °C": {"log10_per_second": {"HSE06": -15.1, "HISS": -15.8, "r²SCAN": -15.0, "r²SCAN+rVV10": -15.0, "RPBE": -15.4}, "spread_in_decades": 0.8, "rate_over_that_with_D_for_every_moving_H": 1.0}, "reverse at 125 °C": {"log10_per_second": {"HSE06": -40.8, "HISS": -44.7, "r²SCAN": -41.3, "r²SCAN+rVV10": -41.0, "RPBE": -35.4}, "spread_in_decades": 9.3, "rate_over_that_with_D_for_every_moving_H": 0.4}, "reverse at 400 °C": {"log10_per_second": {"HSE06": -18.6, "HISS": -20.9, "r²SCAN": -18.9, "r²SCAN+rVV10": -18.8, "RPBE": -15.5}, "spread_in_decades": 5.4, "rate_over_that_with_D_for_every_moving_H": 0.6}}, "electrons_in_HSE06": {"gap of 4H-SiC, eV": 3.13, "start": {"iao_charges": {"N283": -0.71, "H284": 0.34, "H285": 0.33, "H286": 0.34, "Si199": 1.38, "Si215": 1.39}}, "top": {"iao_charges": {"N283": -0.68, "H284": 0.33, "H285": 0.33, "H286": 0.33, "Si199": 1.71, "Si215": 0.89}, "localised orbitals over the valence edge of 4H-SiC": [{"eV": 1.22, "spin": "both", "filling": 1.0, "largest_shares": {"Si215": 0.51, "O250": 0.08}}]}, "end": {"iao_charges": {"N283": -0.88, "H284": 0.32, "H285": 0.33, "H286": -0.29, "Si199": 1.79, "Si215": 1.53}}}, "ends_in_HSE06": {"start": [{"atom": "N283", "bonds_angstrom": {"H284": 1.015, "H285": 1.017, "H286": 1.017, "Si201": 1.948}, "bond_angles_degrees": [105.3, 107.0, 107.3, 110.0, 111.3, 115.4]}, {"atom": "H284", "bonds_angstrom": {"N283": 1.015}}, {"atom": "H285", "bonds_angstrom": {"N283": 1.017}}, {"atom": "H286", "bonds_angstrom": {"N283": 1.017}}, {"atom": "Si199", "bonds_angstrom": {"O274": 1.614, "O272": 1.62, "O280": 1.644, "Si215": 2.477}, "bond_angles_degrees": [92.6, 103.2, 104.2, 106.4, 106.5, 138.7]}, {"atom": "Si215", "bonds_angstrom": {"O253": 1.623, "O278": 1.626, "O250": 1.647, "Si199": 2.477}, "bond_angles_degrees": [97.0, 103.6, 104.0, 105.8, 111.3, 134.2]}], "end": [{"atom": "N283", "bonds_angstrom": {"H284": 1.016, "H285": 1.019, "Si199": 1.747, "Si215": 1.934}, "bond_angles_degrees": [104.2, 105.5, 105.6, 112.7, 113.8, 114.3]}, {"atom": "H284", "bonds_angstrom": {"N283": 1.016}}, {"atom": "H285", "bonds_angstrom": {"N283": 1.019}}, {"atom": "H286", "bonds_angstrom": {"Si215": 1.528}}, {"atom": "Si199", "bonds_angstrom": {"O274": 1.585, "O272": 1.603, "O280": 1.605, "N283": 1.747}, "bond_angles_degrees": [103.2, 107.6, 109.0, 112.1, 112.3, 112.3]}, {"atom": "Si215", "bonds_angstrom": {"H286": 1.528, "O253": 1.638, "O250": 1.686, "O278": 1.692, "N283": 1.934}}]}, "near_atoms_in_HSE06_angstrom": {"start": {"H286": [0.38, 1.65, 5.05], "N283": [0.74, 0.71, 4.92], "H284": [1.19, 0.72, 4.01], "H285": [-0.06, 0.08, 4.9], "O278": [0.87, -1.12, -1.3], "Si199": [-1.83, -0.81, 0.24], "O224": [-0.2, 2.41, -0.99], "Si215": [-0.46, -2.05, -1.41], "O274": [-0.92, 0.47, 0.62], "Si188": [-0.58, 2.04, 0.58], "O276": [0.76, 2.22, 1.5], "Si205": [-1.31, 2.08, -2.12], "O230": [-1.02, 0.77, -3.04], "O272": [-1.51, -1.86, 1.42], "O248": [-2.6, 1.75, -1.22], "O250": [-0.21, -3.54, -0.75], "O280": [-3.4, -0.35, 0.45], "Si192": [2.19, -1.77, 2.61], "O253": [-0.6, -2.35, -3.0], "O240": [0.84, -1.95, 3.54], "O254": [-1.32, -4.56, 1.37], "Si197": [-2.06, -3.27, 1.97], "O223": [3.07, -0.46, 3.01], "Si218": [-0.57, -4.94, 0.0], "Si170": [-1.17, 0.55, -4.67], "Si193": [-4.51, 0.72, 0.93], "O238": [-3.56, -1.82, -3.03], "Si210": [-0.46, -2.49, 4.39], "O263": [-1.28, -1.34, 5.17], "O267": [-4.85, -2.47, -0.83], "O235": [-2.0, 5.23, -0.87], "Si219": [-4.99, -2.32, -2.43], "O255": [-2.26, 0.81, 5.65], "O242": [2.85, 1.6, 5.47], "O236": [-4.0, -4.87, -0.59], "O241": [-2.77, -5.04, -2.99], "Si220": [-3.45, 5.34, -1.54], "Si213": [-2.4, -0.7, 6.15], "O246": [3.07, -0.91, 5.62], "O249": [-1.41, 3.13, 5.68], "O258": [0.85, -0.84, 6.8], "Si201": [2.11, 0.29, 6.24], "H184": [-0.3, 1.6, 7.09]}, "top, those over 0.1 Å from the start": {"H286": [0.0, 0.0, 0.0], "N283": [-0.37, -0.4, 0.86], "H284": [-0.07, -1.37, 0.88], "H285": [0.06, 0.09, 1.65], "O278": [1.05, -1.13, -1.36], "Si199": [-2.17, -0.23, 1.04], "O224": [-0.49, 2.32, -0.79], "Si215": [-0.38, -2.08, -1.48], "O274": [-1.91, 1.34, 1.35], "Si188": [-0.91, 2.51, 0.81], "O276": [0.51, 2.26, 1.59], "Si205": [-1.41, 1.98, -2.07], "O272": [-2.15, -1.42, 2.14], "O248": [-2.77, 1.55, -1.33], "O250": [0.21, -3.6, -1.0], "O280": [-3.72, -0.23, 0.56], "O253": [-0.4, -2.37, -3.1], "O240": [0.77, -1.98, 3.4], "O254": [-1.08, -3.81, 1.18], "Si197": [-2.15, -3.05, 2.09], "O223": [2.92, -0.42, 3.13], "Si218": [-0.46, -4.68, -0.04], "Si193": [-4.84, 0.89, 0.96], "O235": [-2.04, 5.49, -0.69], "O242": [2.32, 1.57, 5.5], "O236": [-4.13, -4.92, -0.61], "O246": [3.24, -0.87, 5.71], "O258": [0.94, -0.74, 6.73], "Si201": [2.29, 0.23, 6.44]}, "end, those over 0.1 Å from the start": {"H286": [-1.76, -3.21, -1.12], "N283": [-1.72, -0.97, -1.19], "H284": [-1.34, -0.24, -1.77], "H285": [-2.58, -1.27, -1.64], "O278": [0.7, -1.26, -1.13], "Si199": [-1.96, -0.51, 0.48], "Si215": [-0.48, -2.44, -1.41], "O274": [-1.08, 0.74, 0.89], "Si188": [-0.62, 2.28, 0.66], "O276": [0.73, 2.39, 1.52], "O230": [-0.97, 0.87, -3.05], "O272": [-1.41, -1.78, 1.3], "O250": [0.37, -3.74, -0.75], "O280": [-3.53, -0.26, 0.73], "O253": [-0.39, -2.52, -3.05], "O240": [0.9, -1.91, 3.64], "O254": [-1.11, -4.45, 1.32], "Si197": [-1.92, -3.19, 1.89], "O223": [3.12, -0.5, 3.15], "Si218": [-0.37, -4.97, -0.01], "Si193": [-4.63, 0.87, 1.03], "O255": [-2.39, 0.82, 5.61], "O242": [2.33, 1.58, 5.5], "O246": [3.27, -0.83, 5.73], "O258": [0.95, -0.74, 6.73], "Si201": [2.29, 0.25, 6.44]}}, "run_times": ["r²SCAN relaxation in our DFT code (282 atoms): 48 s on 16 vCPUs (AMD EPYC).", "r²SCAN single point with a search for lower states in our DFT code, 5 runs (281 to 285 atoms): 100 to 261 s each on 16 vCPUs (AMD EPYC, Intel Xeon).", "sketches of the reaction's routes from a model of springs: 5 s on 2 vCPUs (AMD EPYC).", "searches for saddles and their ends with a learned potential, and not DFT (285 atoms): 118 s on one shared H100.", "r²SCAN single point in our DFT code, 3 runs (285 atoms): 47 to 68 s each on 16 vCPUs (Intel Xeon, Intel Xeon 6975P-C).", "r²SCAN relaxation of a reaction's end in our DFT code, 7 runs (281 to 285 atoms): 74 to 232 s each on 16 vCPUs (AMD EPYC, AMD EPYC 9755, Intel Xeon).", "search of the reaction's routes with the learned potential PET-MAD (285 atoms): 1,491 s on 16 vCPUs (AMD EPYC).", "r²SCAN elastic band in our DFT code (285 atoms): 3,233 s on 16 vCPUs (Intel Xeon).", "HSE06 relaxation in our DFT code (282 atoms): 221 s on 16 vCPUs (AMD EPYC).", "HSE06 single point with a search for lower states in our DFT code (282 atoms): 29 s on one H200.", "HSE06 relaxation of a reaction's end in our DFT code, 2 runs (285 atoms): 505 to 677 s each on 16 vCPUs (Intel Xeon).", "HSE06 elastic band in our DFT code (285 atoms): 4,855 s on 32 vCPUs (AMD EPYC).", "HSE06 single point with a search for lower states in our DFT code, 4 runs (281 to 285 atoms): 30 to 32 s each on one H100.", "HSE06 relaxation of a reaction's end in our DFT code (281 atoms): 14 s on one H100.", "HISS single point with a search for lower states in our DFT code, 4 runs (281 to 285 atoms): 45 to 46 s each on one H100.", "HISS single point with a search for lower states in our DFT code (282 atoms): 53 s on one H200.", "RPBE single point with a search for lower states in our DFT code, 5 runs (281 to 285 atoms): 79 to 316 s each on 16 vCPUs (AMD EPYC, Intel Xeon).", "r²SCAN+rVV10 single point with a search for lower states in our DFT code, 5 runs (281 to 285 atoms): 80 to 264 s each on 16 vCPUs (AMD EPYC, AMD EPYC 9755, Intel Xeon).", "r²SCAN displacements of hydrogen in our DFT code, 3 runs (285 atoms): 108 to 250 s each on 16 vCPUs (AMD EPYC, Intel Xeon)."]}